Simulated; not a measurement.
{"formula": "Ag2ICl", "space_group": "I-42d", "property": "orbital make-up of the electronic states", "method": {"name": "r²SCAN+rVV10, with Löwdin's projections of the states", "program": "our DFT code", "known_error": "In our tests on 61 crystals, our DFT code and VASP agreed within 0.05 eV on a centre and 1 point on a share nine times in ten, but another choice of orbitals often changes a share by 10 to 60% of itself, and typically moves a centre by 0.1 eV, or by 0.3 for an early metal's d and 0.7 for a metal's p."}, "notes": ["Our DFT code projects the states on free atoms' orbitals, made orthogonal by Löwdin's method, and our own script averages over energy, so counts and shares are approximate.", "A shell's centre is the mean energy of the middle 80% of its filled states, over all its element's atoms, and its marks are the means around their 10% and 90% points. Its count includes its share of the bonds, so a formally empty shell has one too.", "Energies are from the valence-band top, and states are counted down to −12 eV, or −17 for I 5p and Cl 3p. A shell may have gaps between its marks, so its centre is a mean and needn't be a level. Weight in a distant band can pull a mark far out, and the centre too.", "The shares of the highest filled and the lowest empty state are means over any states that are degenerate with them. Those within 0.3 eV can differ, since a flatter band nearby can outweigh that state.", "These states are calculated without spin–orbit coupling, which would split I 5p.", "The remaining notes are on the crystal's structure and ground state.", "r²SCAN+rVV10 puts Cu's and Ag's filled d levels too high, so such a compound's gap is typically 1 to 2 eV too narrow, and can close.", "With spin–orbit coupling a gap in r²SCAN+rVV10 is usually too narrow, so it needn't be nearer the real one than the gap without."], "caution": "Some of these results are doubtful; see the notes after them.", "values": {"filled_shells": {"Ag 4d": {"electrons_per_atom": 9.9, "centre_eV": -2.61, "lower_mark_eV": -4.1, "upper_mark_eV": -1.1}, "I 5p": {"electrons_per_atom": 5.5, "centre_eV": -2.44, "lower_mark_eV": -4.0, "upper_mark_eV": -0.5}, "Cl 3p": {"electrons_per_atom": 5.6, "centre_eV": -3.59, "lower_mark_eV": -4.7, "upper_mark_eV": -1.0}}, "shares_within_0.3_eV_of_the_valence_band_top_percent": {"I 5p": 43, "Ag 4d": 39, "Cl 3p": 17, "the rest": 1}, "shares_within_0.3_eV_of_the_conduction_band_bottom_percent": {"I 5p": 3, "Cl 3p": 2, "Ag 4d": 1, "the rest": 94}, "shares_of_the_highest_filled_state_percent": {"Ag 4d": 39, "I 5p": 37, "Cl 3p": 23, "the rest": 1}, "shares_of_the_lowest_empty_state_percent": {"the rest": 100}}, "structure": {"cell": {"a": 6.05, "c": 13.096}, "sites": [["Ag", "8d", 0.2828, 0.25, 0.125], ["I", "4a", 0, 0, 0], ["Cl", "4b", 0, 0, 0.5]], "relaxed_in": "r²SCAN+rVV10", "starting_structure": "a calculated one from the Open Quantum Materials Database"}, "ground_state": {"method": "r²SCAN+rVV10", "program": "our DFT code", "energy_above_hull_meV_per_atom": 58, "magnetic_order": "none"}, "notes_on_the_results": {"notes": ["The rest of the states lies in shells that aren't named, such as most elements' outer s, or in no orbital, as between the atoms. At the conduction-band bottom it is so large that the named shells are a poor description. Most metals' empty p shells aren't projected on, so their neighbours' counts and shares take in part of that weight."]}, "run_times": {"this_property": ["Our DFT code, r²SCAN+rVV10 single point with density of states (8 atoms, 5×5×5 k-mesh, 10×10×10 k-mesh for the density of states): 17 s on 16 vCPUs (AMD EPYC)."]}}